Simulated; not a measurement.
{"formula": "ScHfV2O6", "space_group": "P1", "property": "magnetic ordering temperature, exchange couplings and magnons", "method": {"name": "r²SCAN+U (U = 1 eV on V) fit to collinear orders' energies, with a classical Monte Carlo", "program": "The DFT code and UppASD 6.0.2", "known_error": "On oxides and fluorides with a U it was mostly too low, and came within a quarter of the measured ordering temperature for 7 of 9 in our first test but only 1 of 11 in a second, where it gave 0.1 to 2 times the measured one, and it was far too high for a ferromagnetic iodide."}, "notes": ["These values belong to the calculated collinear order, which may well not be the real one, and another order would have others.", "The couplings are from the energies of collinear orders, with the relaxed crystal held. 40 runs were made, in cells of up to 40 atoms. The k-meshes have 45 to 90 points.", "The model leaves out anisotropy, which can hold a collinear order against a small gain.", "The Curie–Weiss temperature is much rougher than an ordering temperature, and can have the wrong sign where couplings compete.", "A coupling's neighbours are the number of such pairs that an atom of its first site has, on average.", "With a U the couplings and magnons may still be too strong. Classical spins order too low, which can hide that in the temperature.", "An element's sites are numbered as they come in the structure.", "The values leave out spin–orbit coupling.", "The remaining notes are on the crystal's structure and ground state.", "In our tests on oxides, the gap in r²SCAN with a U missed measured ones by 0.5 eV on average, and was about as often too wide as too narrow.", "r²SCAN+U can choose the wrong magnetic order, or give one to a crystal that really has none.", "With a U, an order of the d orbitals can distort a crystal far more than it really does."], "caution": "Some of these results are doubtful; see the notes after them.", "structure": {"cell": {"a": 5.227, "b": 5.241, "c": 5.587, "alpha": 117.38, "beta": 90.04, "gamma": 119.63}, "sites": [["Sc", "1a", 0, 0, 0], ["Hf", "1a", 0.5024, 0.9967, 0.4991], ["V", "1a", 0.2998, 0.5909, 0.8895], ["V", "1a", 0.7986, 0.5872, 0.3863], ["O", "1a", 0.1001, 0.7773, 0.1758], ["O", "1a", 0.1998, 0.7716, 0.6842], ["O", "1a", 0.3936, 0.4885, 0.1779], ["O", "1a", 0.5789, 0.4778, 0.6863], ["O", "1a", 0.6911, 0.0812, 0.1833], ["O", "1a", 0.8993, 0.0932, 0.6825]], "relaxed_in": "r²SCAN+U (U = 1 eV on V)", "starting_structure": "a calculated one from the Alexandria database"}, "values": {"neel_temperature_K": null, "mean_field_temperature_K": null, "curie_weiss_temperature_K": 12, "model_keeps_the_order": false, "magnon_bandwidth_meV": null, "mean_spins_with_what_they_induce_μB": {"V2": 3.0, "V1": 2.0}, "chief_couplings": [{"pair": "V2–V1", "distance_Å": 3.83, "neighbours": 1, "spins": "parallel", "J_meV": 17.9}, {"pair": "V2–V1", "distance_Å": 3.83, "neighbours": 1, "spins": "parallel", "J_meV": 12.2}, {"pair": "V2–V1", "distance_Å": 3.83, "neighbours": 1, "spins": "opposed", "J_meV": -6.4}, {"pair": "V2–V1", "distance_Å": 3.87, "neighbours": 1, "spins": "opposed", "J_meV": -2.2}, {"pair": "V2–V1", "distance_Å": 3.9, "neighbours": 1, "spins": "parallel", "J_meV": -4.7}, {"pair": "V2–V1", "distance_Å": 6.48, "neighbours": 1, "spins": "opposed", "J_meV": 0.6}, {"pair": "V2–V1", "distance_Å": 6.48, "neighbours": 1, "spins": "parallel", "J_meV": -0.41}, {"pair": "V2–V2", "distance_Å": 5.23, "neighbours": 2, "spins": "opposed", "J_meV": -1.6}, {"pair": "V2–V2", "distance_Å": 5.26, "neighbours": 2, "spins": "opposed", "J_meV": -0.7}, {"pair": "V2–V2", "distance_Å": 5.59, "neighbours": 2, "spins": "parallel", "J_meV": -1.7}, {"pair": "V2–V2", "distance_Å": 5.65, "neighbours": 2, "spins": "opposed", "J_meV": -2.3}, {"pair": "V2–V2", "distance_Å": 7.65, "neighbours": 2, "spins": "opposed", "J_meV": -2.5}, {"pair": "V1–V1", "distance_Å": 5.59, "neighbours": 2, "spins": "parallel", "J_meV": -0.47}]}, "ground_state": {"method": "r²SCAN+U", "program": "dft", "energy_above_hull_meV_per_atom": 36, "magnetic_order": "antiferromagnetic"}, "notes_on_the_results": {"notes": ["They are fitted to E = −Σ J e·e over pairs of unit vectors, so a positive J favours parallel spins. There are 24 couplings, out to 7.6 Å, which take in those of longer bonds. Of the couplings, 11 are too small to tell from none, and taken as none. The fit has no separate term for 6 bonds within that reach, the shortest at 6.48 Å, so their couplings are either missing or taken in by others. The fit misses the energies by 0.43 meV per spin, where those energies span 40 meV per spin. So large a misfit could hide weak couplings that matter, so the results are rough.", "All of one atom's couplings add up to: V2 +43.6, V1 +32.0 meV. In such a sum each counts as positive where it favours this order. In the model, parallel spins lie 15 meV per spin above this order, with the structure held.", "Cooled in UppASD, the model ends in a spiral or canted state, 0.93 meV per spin below this order. That gain is 4.7% of the cooled state's energy. In that state the V2–V1 pairs at 3.90 Å that are parallel in this order have a mean cosine of −0.46, and the V2–V2 pairs at 5.65 Å that are opposed in this order have a mean cosine of +0.04.", "In a classical Monte Carlo (UppASD) the cooled state orders at 71 K, against 153 K in mean field. Since that state isn't the collinear order that was calculated, neither of its temperatures is given as a value.", "With the same couplings, quantum spins that all had one S would have mean-field and Curie–Weiss temperatures (S + 1)/S times as large as these classical ones. But the model's moments differ in size, and if the real spins do too, no such factor holds.", "The remaining notes are on the crystal's structure and ground state.", "The crystal's relaxation began in space group R3 with 10 atoms in the primitive cell, and didn't keep that symmetry.", "Against the structure on which the magnetic orders were first compared, the lowest one's relaxation strains the crystal by up to 1.0%."]}, "run_times": {"this_property": ["r²SCAN+U single point, 40 runs (spin-polarised): from 26 s (20 atoms, 90 k-points) to 4.3 min (40 atoms, 48 k-points) on 16 vCPUs, summing to 60 min.", "UppASD, classical Heisenberg Monte Carlo temperature scan with the model's ground state (4 spins and 26 couplings per cell, supercells of some thousands of spins): 43 s on 16 vCPUs (Intel Xeon).", "Together these used 16 vCPU-hours."]}}